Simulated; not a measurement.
{"formula": "Li2CoI4", "space_group": "I-42m", "property": "effective masses", "method": {"name": "r²SCAN+U+rVV10 without spin–orbit coupling or phonons, as the bare bands' conductivity masses, averaged over each edge's carriers at 300 K", "program": "The DFT code and BoltzTraP2 26.3.1"}, "notes": ["A carrier's mass is the harmonic mean over directions.", "The distance to the next band is the least at one k-point, among the states within 0.1 eV of the edge.", "The masses are averaged over magnetic domains.", "Spin–orbit coupling on its heavy atoms can change the masses markedly.", "The moments are held in their order, which a real crystal may have lost at 300 K. Another order, even of nearly the same energy, can halve or double a heavy mass.", "These masses can depend strongly on the U, and with the same U two codes differed by a quarter in one of our tests. Real carriers in such a crystal may hop as small polarons, which are left out.", "The remaining notes are on the crystal's structure and ground state.", "In our tests on five chlorides and bromides, the gap in r²SCAN with a U was up to 1.5 eV too narrow.", "With spin–orbit coupling a gap in r²SCAN+U+rVV10 is usually too narrow, so it needn't be nearer the real one than the gap without.", "r²SCAN+U+rVV10 can choose the wrong magnetic order, or give one to a crystal that really has none."], "caution": "Some of these results are doubtful; see the notes after them.", "structure": {"cell": {"a": 6.324, "c": 11.989}, "sites": [["Li", "4d", 0, 0.5, 0.25], ["Co", "2a", 0, 0, 0], ["I", "8i", 0.2466, 0.2466, 0.1179]], "relaxed_in": "r²SCAN+U+rVV10 (U = 2.3 eV on Co)", "starting_structure": "a calculated one, made by putting other elements into a structure from the Materials Project or the Crystallography Open Database and relaxing it with the learned potential PET-OMat"}, "values": {"electron_mass_mₑ": 23, "electron_masses_by_direction_mₑ": {"in the ab plane": 26, "along c": 18}, "electron_density_of_states_mass_mₑ": 12, "effective_density_of_conduction_states_at_300_K_per_cm3": 1e+21, "distance_to_the_next_conduction_band_of_its_spin_eV": 0.0, "hole_mass_mₑ": 2.3, "hole_masses_by_direction_mₑ": {"in the ab plane": 2.4, "along c": 2.0}, "hole_density_of_states_mass_mₑ": 2.7, "effective_density_of_valence_states_at_300_K_per_cm3": 1.1e+20, "distance_to_the_next_valence_band_of_its_spin_eV": 0.04}, "ground_state": {"method": "r²SCAN+U+rVV10", "program": "dft", "energy_above_hull_meV_per_atom": 12, "magnetic_order": "antiferromagnetic"}, "notes_on_the_results": {"notes": ["The magnetic cell is twice as large as the crystal's primitive cell. That folds the bands, so the next band can be the same one, brought from another wavevector."], "on_the_method": {"known_error": "We have no test on magnets or on bands as narrow as its electrons', whose masses depend strongly on the functional and the U, and whose real carriers often hop as small polarons."}}, "run_times": {"this_property": ["r²SCAN+U+rVV10 single point with band energies, 5 runs (14 atoms, 108 k-points, spin-polarised): from 67 s (bands at 36 k-points) to 4.4 min (bands at 320 k-points) on 16 vCPUs (Intel Xeon), summing to 14 min.", "BoltzTraP2, band interpolation and Boltzmann transport (14 atoms, 18 bands, 521 irreducible k-points): 7 s on 4 vCPUs (AMD EPYC).", "Together these used 3.6 vCPU-hours."]}}